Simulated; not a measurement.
{"formula": "MnFeSb", "space_group": "Pnma", "property": "Mössbauer parameters", "of": {"nucleus": "121Sb"}, "method": {"name": "r²SCAN", "program": "dft", "known_error": "In our tests its isomer shifts missed 16 measured ones by 0.5 mm/s on average, and its quadrupole couplings missed 83 measured ones of various elements, three of them Sb's, by 10% in the median."}, "notes": ["The parameters are for atoms at rest. Velocities are for the γ ray of 37.13 keV. The coupling is eQVzz, for the ground level's tabulated quadrupole moment Q of −543 mb (Stone, IAEA, INDC(NDS)-0833, 2021).", "The hyperfine field rests on the calculated magnetic order, leaves out its orbital and dipolar parts, and isn't given as a value. At Sb in Pd₂MnSb it was 15% too large (Phys. Rev. C 13, OSTI 7362589).", "The isomer shift is against InSb, from the density at the nucleus by a straight line that is fitted to the measured shifts of 16 sites. In our tests that line put InSb itself at +0.47 mm/s, and not at zero. How well it ranks similar crystals hasn't been tested.", "Spin–orbit coupling is left out, which can move the gradients at and beside Sb. In our tests it moved some heavy elements' by next to nothing, and Bi's in Bi₂Se₃ by over half.", "The gradients are those of the magnetic state, whose order, uneven filling of the orbitals or slight distortion can give a site a gradient or an asymmetry that the structure's symmetry forbids.", "A range runs over a site's atoms, which the magnetic state makes differ.", "The remaining notes are on the crystal's structure and ground state.", "r²SCAN puts the magnetic metals Cr, Fe and Co too low in energy beside many of their compounds, so one that has been made can seem unstable, most of all where that element is among its competing phases.", "A non-collinear magnetic order, of which none was calculated, may be lower.", "r²SCAN can give a metal moments that are too large, or that the real one lacks, and can choose the wrong order.", "r²SCAN's large moments on Mn made several metals' volumes over 5% too large in our tests."], "caution": "The crystal's structure or ground state is in some doubt; see the notes after the results.", "structure": {"cell": {"a": 8.297, "b": 3.904, "c": 6.585}, "sites": [["Mn", "4c", 0.1057, 0.25, 0.1873], ["Fe", "4c", 0.4094, 0.25, 0.0026], ["Sb", "4c", 0.1475, 0.25, 0.7719]], "relaxed_in": "r²SCAN", "starting_structure": "a calculated one from the Alexandria database"}, "values": {"sites": {"Sb": {"isomer_shift_mm_per_s": {"from": 1.86, "to": 1.92}, "quadrupole_coupling_mm_per_s": {"from": -2.03, "to": 2.32}, "Vzz_1e21_V_per_m2": {"from": -5.29, "to": 4.64}, "asymmetry": {"from": 0.62, "to": 0.66}, "contact_hyperfine_field_T": null}}}, "ground_state": {"method": "r²SCAN", "program": "dft", "energy_above_hull_meV_per_atom": 119, "magnetic_order": "ferrimagnetic"}, "notes_on_the_results": {"notes": ["At Sb the calculation gives a contact hyperfine field of +22.9 to +24.8 T, counted as positive along the crystal's net spin moment.", "By Löwdin's projections, Sb's valence shell holds 1.67 s and 4.05 p electrons, of which the p orbital along the axis of Vzz holds 1.36 electrons, and the two across it 1.34 each on average. These counts move charge from anions to cations, so they compare only between sites with like neighbours, and to about 0.03 electron. In our tests an imbalance of under 0.2 electron followed the gradient poorly. In a few test crystals an s electron was worth about −19 mm/s of shift, and a p electron +1.", "The remaining notes are on the crystal's structure and ground state.", "In its magnetic order, a distortion shifts atoms by up to 0.03 Å, which is averaged out in the structure that is given."]}, "run_times": {"this_property": ["r²SCAN single point with electric field gradients, 2 runs (12 atoms, spin-polarised): 90 s (420 k-points) and 2.9 min (864 k-points) on 16 vCPUs (Intel Xeon).", "r²SCAN single point (12 atoms, 420 k-points, spin-polarised): 2.0 min on 16 vCPUs (Intel Xeon).", "Together these used 1.7 vCPU-hours."]}}